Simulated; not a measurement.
{"formula": "Y2MnGa8", "space_group": "P4/mmm", "property": "altermagnetism and spin splitting", "method": {"name": "r²SCAN", "program": "dft", "known_error": "Its classing of a given order agreed with a second analysis for all 137 antiferromagnets in our tests, so it is as sure as the calculated order and structure."}, "notes": ["In the calculated order, spins are opposed in all of the Mn–Mn pairs at 4.28 Å and in none at 6.05 Å. The real crystal's pattern can be another.", "The remaining notes are on the crystal's structure and ground state.", "r²SCAN can give a metal moments that are too large, or that the real one lacks, and can choose the wrong order."], "values": {"is_altermagnet": false, "largest_spin_moment_within_a_sphere_μB": 2.96}, "structure": {"cell": {"a": 4.277, "c": 11.111}, "sites": [["Y", "2g", 0, 0, 0.3092], ["Mn", "1a", 0, 0, 0], ["Ga", "2e", 0, 0.5, 0.5], ["Ga", "2h", 0.5, 0.5, 0.3062], ["Ga", "4i", 0, 0.5, 0.1198]], "relaxed_in": "r²SCAN", "starting_structure": "a calculated one, made by putting other elements into a structure from the Materials Project or the Crystallography Open Database and relaxing it with the learned potential PET-OMat"}, "ground_state": {"method": "r²SCAN", "program": "dft", "energy_above_hull_meV_per_atom": 47, "magnetic_order": "antiferromagnetic"}, "notes_on_the_results": {"notes": ["It isn't an altermagnet, since a translation takes one spin's atoms to the other's, which makes the two spins' bands the same at every k-point. None of the orders that were searched is one."]}}